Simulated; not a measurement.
{"formula": "Ca4MgAu", "space_group": "F-43m", "property": "phonon spectrum", "method": {"name": "harmonic phonons by finite displacements in r²SCAN", "program": "The DFT code for the forces and phonopy 4.13 for the interpolation, with our own scripts for the force constants and sums", "known_error": "In our tests on crystals that r²SCAN makes metals without moments, the entropy at 298 K was typically 2% from the measured one and at worst 13% too low (13 crystals), the highest optical frequency at Γ, without any longitudinal shift, typically 4% and at worst 14% (14), and the zone's boundary wasn't tested."}, "notes": ["The force constants are from frozen waves at 3 distinct wavevectors, on a superlattice that is at least 20 Å across. The softest waves were calculated again with more k-points.", "The electrons are smeared by 0.15 eV, which weakens any anomaly that comes from the Fermi surface.", "The sums over the modes are given whether or not the crystal survives to each temperature, and leave out anharmonicity, thermal expansion and the electrons' part.", "The k-points can move a metal's low modes far: in our tests a denser mesh raised one by half in one metal, and made a large imaginary one real in another.", "An instability that the Fermi surface causes between the calculated wavevectors could be missed, as could a weak one to a uniform strain.", "The Debye temperature is that of a Debye spectrum with the same mean frequency, and can lie far from the usual one, which rests on the sound waves.", "The dispersion's lines are in the reciprocal axes of the conventional cell, and run from Γ up to the wave that doubles the primitive cell. A point with * is interpolated, which is least sure for the lowest branches, and can make a real mode imaginary.", "The values leave out spin–orbit coupling."], "structure": {"cell": {"a": 14.633}, "sites": [["Ca", "16e", 0.0969, 0.0969, 0.0969], ["Ca", "24f", 0.3094, 0, 0], ["Ca", "24g", 0.5556, 0.25, 0.25], ["Mg", "16e", 0.3273, 0.3273, 0.3273], ["Au", "16e", 0.8902, 0.8902, 0.8902]], "relaxed_in": "r²SCAN", "starting_structure": "a calculated one from the Materials Cloud three-dimensional crystals database, as copied in the data set Massive Atomic Diversity"}, "values": {"has_imaginary_modes": false, "highest_frequency_cm-1": 215, "optical_frequencies_at_gamma_cm-1": [27, 27, 31, 31, 31, 47, 47, 47, 72, 72, 72, 74, 76, 76, 76, 85, 85, 98, 98, 103, 103, 103, 109, 109, 109, 118, 118, 118, 127, 127, 127, 128, 128, 128, 131, 131, 131, 131, 136, 140, 140, 140, 151, 151, 151, 153, 158, 158, 158, 158, 158, 158, 161, 161, 176, 176, 176, 178, 178, 181, 181, 181, 190, 190, 190, 190, 190, 190, 211], "frequencies_at_zone_boundary_cm-1": {"X": [24, 24, 28, 28, 29, 36, 39, 47, 50, 50, 65, 66, 66, 69, 80, 82, 82, 90, 90, 93, 94, 94, 99, 103, 106, 106, 111, 112, 112, 112, 113, 120, 122, 122, 124, 125, 130, 130, 130, 133, 134, 134, 136, 140, 141, 144, 144, 148, 148, 149, 149, 152, 158, 160, 165, 167, 167, 171, 171, 175, 176, 180, 180, 182, 182, 185, 189, 189, 189, 196, 196, 215], "L": [27, 27, 30, 31, 31, 36, 36, 40, 51, 51, 60, 60, 61, 71, 75, 82, 82, 84, 90, 90, 97, 97, 101, 103, 103, 107, 110, 110, 111, 115, 115, 116, 123, 124, 124, 129, 129, 131, 133, 133, 136, 136, 139, 139, 139, 140, 145, 145, 153, 154, 154, 154, 159, 159, 165, 166, 166, 170, 170, 174, 177, 177, 182, 183, 183, 187, 187, 188, 193, 194, 194, 214]}, "dispersion_cm-1": {"(ζ, 0, 0)": {"ζ = 0": [0, 0, 0, 27, 27, 31, 31, 31, 47, 47, 47, 72, 72, 72, 73, 76, 76, 76, 85, 85, 98, 98, 103, 103, 103, 109, 109, 109, 118, 118, 118, 127, 127, 127, 128, 128, 128, 131, 131, 131, 131, 136, 140, 140, 140, 151, 151, 151, 153, 158, 158, 158, 158, 158, 158, 161, 161, 176, 176, 176, 178, 178, 181, 181, 181, 190, 190, 190, 190, 190, 190, 211], "ζ = 1/2*": [16, 16, 27, 29, 29, 34, 37, 38, 50, 50, 57, 67, 67, 70, 75, 78, 78, 81, 84, 87, 97, 98, 102, 102, 107, 107, 109, 109, 116, 116, 117, 121, 121, 121, 127, 129, 129, 132, 132, 135, 135, 135, 142, 142, 142, 144, 147, 148, 148, 153, 153, 154, 155, 161, 164, 164, 165, 173, 173, 176, 177, 178, 180, 182, 182, 187, 188, 188, 190, 194, 194, 213], "ζ = 1": [24, 24, 28, 28, 29, 36, 39, 47, 50, 50, 65, 66, 66, 69, 80, 82, 82, 90, 90, 93, 94, 94, 99, 103, 106, 106, 111, 112, 112, 112, 113, 120, 122, 122, 124, 125, 130, 130, 130, 133, 134, 134, 136, 140, 141, 144, 144, 148, 148, 149, 149, 152, 158, 160, 165, 167, 167, 171, 171, 175, 176, 180, 180, 182, 182, 185, 189, 189, 189, 196, 196, 215]}, "(ζ, ζ, 0)": {"ζ = 0": [0, 0, 0, 27, 27, 31, 31, 31, 47, 47, 47, 72, 72, 72, 73, 76, 76, 76, 85, 85, 98, 98, 103, 103, 103, 109, 109, 109, 118, 118, 118, 127, 127, 127, 128, 128, 128, 131, 131, 131, 131, 136, 140, 140, 140, 151, 151, 151, 153, 158, 158, 158, 158, 158, 158, 161, 161, 176, 176, 176, 178, 178, 181, 181, 181, 190, 190, 190, 190, 190, 190, 211], "ζ = 1/2*": [23, 27, 29, 30, 33, 34, 37, 41, 50, 51, 59, 61, 69, 70, 76, 78, 82, 84, 85, 92, 93, 97, 100, 102, 104, 107, 108, 113, 114, 116, 117, 119, 121, 123, 124, 128, 128, 131, 132, 133, 136, 136, 136, 141, 141, 142, 143, 147, 151, 151, 153, 155, 159, 160, 163, 167, 167, 170, 172, 173, 177, 177, 181, 183, 185, 186, 187, 189, 191, 194, 195, 214], "ζ = 1": [24, 24, 28, 28, 29, 36, 39, 47, 50, 50, 65, 66, 66, 69, 80, 82, 82, 90, 90, 93, 94, 94, 99, 103, 106, 106, 111, 112, 112, 112, 113, 120, 122, 122, 124, 125, 130, 130, 130, 133, 134, 134, 136, 140, 141, 144, 144, 148, 148, 149, 149, 152, 158, 160, 165, 167, 167, 171, 171, 175, 176, 180, 180, 182, 182, 185, 189, 189, 189, 196, 196, 215]}, "(ζ, ζ, ζ)": {"ζ = 0": [0, 0, 0, 27, 27, 31, 31, 31, 47, 47, 47, 72, 72, 72, 73, 76, 76, 76, 85, 85, 98, 98, 103, 103, 103, 109, 109, 109, 118, 118, 118, 127, 127, 127, 128, 128, 128, 131, 131, 131, 131, 136, 140, 140, 140, 151, 151, 151, 153, 158, 158, 158, 158, 158, 158, 161, 161, 176, 176, 176, 178, 178, 181, 181, 181, 190, 190, 190, 190, 190, 190, 211], "ζ = 1/4*": [18, 18, 29, 29, 30, 30, 34, 34, 49, 49, 55, 67, 67, 72, 75, 75, 80, 80, 84, 84, 97, 97, 104, 104, 105, 105, 109, 109, 116, 117, 117, 120, 123, 123, 125, 129, 129, 132, 133, 134, 134, 135, 140, 140, 143, 145, 148, 148, 152, 154, 154, 156, 159, 159, 162, 163, 163, 174, 174, 175, 177, 177, 182, 182, 182, 187, 187, 189, 192, 193, 193, 212], "ζ = 1/2": [27, 27, 30, 31, 31, 36, 36, 40, 51, 51, 60, 60, 61, 71, 75, 82, 82, 84, 90, 90, 97, 97, 101, 103, 103, 107, 110, 110, 111, 115, 115, 116, 123, 124, 124, 129, 129, 131, 133, 133, 136, 136, 139, 139, 139, 140, 145, 145, 153, 154, 154, 154, 159, 159, 165, 166, 166, 170, 170, 174, 177, 177, 182, 183, 183, 187, 187, 188, 193, 194, 194, 214]}}, "density_of_states": {"bin_width_cm-1": 20, "percent_of_modes": [1, 10, 5, 7, 10, 13, 17, 13, 12, 12, 1]}, "mean_frequency_cm-1": 121, "mean_frequency_by_element_cm-1": {"Ca": 131, "Mg": 151, "Au": 55}, "debye_temperature_of_the_mean_frequency_K": 233, "widest_gap_cm-1": 15, "branch_groups": [{"branches": 71, "range_cm-1": [0, 196], "kinetic_energy_percent": {"Ca": 68, "Au": 17, "Mg": 16}}, {"branches": 1, "range_cm-1": [211, 215], "kinetic_energy_percent": {"Mg": 93}}], "zero_point_energy_meV_per_atom": 22.6, "vibrational_free_energy_meV_per_atom": {"50 K": 21, "100 K": 15, "200 K": -12, "298 K": -49, "600 K": -210, "1000 K": -483}, "vibrational_entropy_J_per_K_mol_atoms": {"50 K": 6.9, "100 K": 17.4, "200 K": 32.3, "298 K": 41.8, "600 K": 58.9, "1000 K": 71.6}, "isochoric_heat_capacity_J_per_K_mol_atoms": {"50 K": 10.8, "100 K": 19.1, "200 K": 23.2, "298 K": 24.1, "600 K": 24.7, "1000 K": 24.9}, "isochoric_specific_heat_at_298_K_J_per_g_K": 0.379, "mean_on_site_force_constant_N_per_m": {"Ca": 44, "Mg": 34, "Au": 48}, "rms_displacement_along_one_axis_at_298_K_Å": {"Ca": 0.15, "Mg": 0.144, "Au": 0.163}, "rms_displacement_along_one_axis_at_0_K_Å": {"Ca": 0.062, "Mg": 0.071, "Au": 0.046}}, "ground_state": {"method": "r²SCAN", "program": "dft", "energy_above_hull_meV_per_atom": 0, "magnetic_order": "none"}, "notes_on_the_results": {"notes": ["The zone's boundary is listed only where a wave doubles the cell. The softest mode there has 74% of its kinetic energy on Au and 23% on Ca, and moves the atoms mostly across the wavevector. Au moves furthest."]}, "run_times": {"this_property": ["r²SCAN single point, 40 runs: from 21 s (24 atoms, 128 k-points) to 4.8 min (48 atoms, 64 k-points) on 16 vCPUs (AMD EPYC), summing to 1.8 h.", "r²SCAN single point, 11 runs (48 atoms, 256 k-points): 6.7 to 9.6 min each on 32 vCPUs (AMD EPYC), summing to 85 min.", "phonopy, phonon spectrum and thermal properties from given force constants (24 atoms): 2 s on 4 vCPUs (Intel Xeon).", "phonopy, phonon density of states from given force constants (24 atoms): 1 s on 4 vCPUs (Intel Xeon).", "phonopy, phonon dispersion from given force constants (24 atoms): 2 s on 4 vCPUs (Intel Xeon).", "Together these used 74 vCPU-hours."]}}